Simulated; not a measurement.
{"formula": "Mg6NiO8", "space_group": "Fm-3m", "property": "orbital make-up of the electronic states", "method": {"name": "r²SCAN+U (U = 2.4 eV on Ni), with Löwdin's projections of the states", "program": "our DFT code", "known_error": "In our tests on eleven compounds of Cr to Ni, VASP's U, which acts on other orbitals than our DFT code's, gave the d states 1 to 9 points more of the valence edge, in one made the lowest empty state another band's, and moved the d states' centre up by up to 0.4 eV and the anion's p down by up to 0.6 in the five where those were compared, while another choice of orbitals often changes a share by 10 to 60% of itself."}, "notes": ["Our DFT code projects the states on free atoms' orbitals, made orthogonal by Löwdin's method, and our own script averages over energy, so counts and shares are approximate.", "A shell's centre is the mean energy of the middle 80% of its filled states, over all its element's atoms, and its marks are the means around their 10% and 90% points. Its count includes its share of the bonds, so a formally empty shell has one too.", "What a shell has below the lowest energy that is counted, as in the 2s bands of N, O and F, is left out, so its count can be short.", "Energies are from the valence-band top, and states are counted down to −12 eV. A shell may have gaps between its marks, so its centre is a mean and needn't be a level. Weight in a distant band can pull a mark far out, and the centre too.", "The U lowers the filled states of the shell that it acts on and raises the empty ones, so these figures depend on its size.", "The shares of the highest filled and the lowest empty state are means over any states that are degenerate with them. Those within 0.3 eV can differ, since a flatter band nearby can outweigh that state.", "The rest of the states lies in shells that aren't named, such as most elements' outer s, or in no orbital, as between the atoms. Most metals' empty p shells aren't projected on, so their neighbours' counts and shares take in part of that weight.", "The remaining notes are on the crystal's structure and ground state.", "In a compound of low-spin Fe, Co or Ni without moments, the gap in r²SCAN+U can be too wide as well as too narrow."], "structure": {"cell": {"a": 8.328}, "sites": [["Mg", "24d", 0, 0.25, 0.25], ["Ni", "4a", 0, 0, 0], ["O", "8c", 0.25, 0.25, 0.25], ["O", "24e", 0.2275, 0, 0]], "relaxed_in": "r²SCAN+U (U = 2.4 eV on Ni)", "starting_structure": "a calculated one from the Alexandria database"}, "values": {"filled_shells": {"Ni 3d": {"electrons_per_atom": 8.0, "centre_eV": -3.13, "lower_mark_eV": -4.9, "upper_mark_eV": -0.8}, "O 2p": {"electrons_per_atom": 5.4, "centre_eV": -1.88, "lower_mark_eV": -4.1, "upper_mark_eV": -0.3}}, "shares_within_0.3_eV_of_the_valence_band_top_percent": {"O 2p": 96, "Ni 3d": 2, "the rest": 1}, "shares_within_0.3_eV_of_the_conduction_band_bottom_percent": {"Ni 3d": 49, "O 2p": 44, "the rest": 7}, "shares_of_the_highest_filled_state_percent": {"O 2p": 99, "the rest": 1}, "shares_of_the_lowest_empty_state_percent": {"Ni 3d": 52, "O 2p": 40, "the rest": 8}}, "ground_state": {"method": "r²SCAN+U", "program": "our DFT code", "energy_above_hull_meV_per_atom": 0, "magnetic_order": "none"}, "run_times": {"this_property": ["Our DFT code, r²SCAN+U single point with density of states (15 atoms, 5×5×5 k-mesh, 12×12×12 k-mesh for the density of states): 5 s on 16 vCPUs (AMD EPYC)."]}}